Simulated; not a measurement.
{"material": "amorphous SiO₂/largely crystalline HfO₂ with an oxide layer of 75% Sn and 25% Li", "family": "dipole layers between amorphous silica and largely crystalline hafnia", "design": {"dopant": "Sn", "codopant": "Li", "share": 25}, "added_cations_1e14_per_cm2": {"Li": 1.81, "Sn": 5.44}, "method": "Learned potentials made this structure. NEP89 quenched the two films, and PET-MAD relaxed them, and then, with every mass set to 25 u, melted the middle of the stack at 5000 K, held it at 3200 K for 4.5 ps, cooled it to 1400 K in 9 ps and then to 100 K, and relaxed it. r²SCAN at 500 eV (PAW, Γ point, dipole correction) then relaxed it for up to 12 steps, towards 0.12 eV/Å. Atoms tagged 0 stayed where the potentials put them, and those tagged 2 moved as one body. The undoped stacks' and crystalline oxides' values were calculated beforehand in the DFT code, with the same PAW files. A threshold shift is the vacuum step of a blank, which is the same stack with a layer of HfO₂, less this stack's.", "check_against_measurements": "This method missed its check: for six elements, differences between mean shifts were 0.32 V off, where 0.25 was allowed and predicting no change gives 0.44. That supports a large change's direction, and not its size. The other quantities are unchecked. No measured shift was compared for Li. No measured shift was compared for Sn.", "limits": "There is no silicon channel, gate metal or fixed charge, and the layer was put at the interface by hand. The potentials have no explicit long-range electrostatics. PET-MAD's energies favour large dipoles more than r²SCAN's do, so it probably exaggerates differences between layers. The slab's free faces can set its gap. The melt's height is fixed by an assumed volume for each oxide, which the added thickness mostly repeats.", "note": "This is one small glass. Its step scatters from glass to glass by 0.6 to 1.2 V, depending on the layer, so only the mean of many is a prediction. A state's shares are as the DFT code divides it among the atoms, and another division would give other shares.", "zero_of_the_shifts": "The blank only adds HfO₂ to HfO₂, which should shift nothing, yet its vacuum step lies 0.26 ± 0.05 V from that of the stack with no layer, for an unknown cause. So the zero of these shifts is unsure by about that much, and those from the blank were mostly more negative than the measured ones.", "threshold_shift_of_all_cells_V": {"mean": -0.307, "standard_error": 0.076, "cells": 122, "mean_from_the_stack_with_no_layer": -0.059}, "r2SCAN": {"vacuum_step_hafnia_less_silica_eV": -1.919, "slab_gap_eV": 2.725, "highest_filled_state_shares": {"O": 0.95, "Si": 0.0, "Hf": 0.02, "Sn": 0.02, "Li": 0.01}, "lowest_empty_state_shares": {"O": 0.58, "Si": 0.04, "Hf": 0.03, "Sn": 0.34, "Li": 0.01}, "threshold_shift_V": 0.944, "largest_force_left_eV_per_angstrom": 0.068, "dopants": {"Li": {"effective_coordination_number": 3.37, "oxygen_bond_angstrom": 1.953, "share_of_its_oxygens_on_Si": 0.43, "share_of_its_oxygens_on_Hf": 0.57}, "Sn": {"effective_coordination_number": 4.6, "oxygen_bond_angstrom": 2.015, "share_of_its_oxygens_on_Si": 0.54, "share_of_its_oxygens_on_Hf": 0.42}}, "Si_O_Si_bridges": 41, "oxygens_on_one_Si": 15, "O_O_bonds": 0}, "structure_from_the_learned_potentials": {"cell_angstrom": [10.5, 10.5, 29.0], "elements": "O O O O O O Si O Si Si Si O O O O O Si Si Si O O O O O O Si Si Si O O O Si O O O O Si O O O O Si O O O O Si Si O O Si Si O O Si O O O O O Si Si Si Si O O O Si O O O Si O O Hf O O Hf O Hf O O O Hf O Hf O O O O Hf O Hf Hf Hf Hf O O O O O O Hf O O O Hf O Hf O O O O Hf O O Hf Hf O O O Hf O O Hf O Hf O O O Hf Hf O O O Hf Hf O O O O Hf O O O Sn O O Sn O O O O Sn Sn Sn Li O Li O Sn O O O O", "tags": "101110011011010001010010011000100001011110010000100011110011111001010101211122122221221112212111211211222111121122221212211221122111221221112221111111111111111111111", "positions_angstrom": [[7.682, 2.688, 9.785], [5.072, 6.774, 6.535], [7.478, 5.572, 9.586], [7.47, 4.14, 11.835], [8.328, 6.96, 14.88], [7.881, 7.636, 6.198], [1.552, 8.604, 6.541], [6.539, 7.579, 11.069], [4.084, 5.122, 9.856], [4.148, 9.952, 6.373], [9.239, 9.384, 10.481], [2.117, 7.956, 11.514], [2.979, 3.093, 6.442], [1.486, 1.832, 11.85], [3.766, 5.393, 8.265], [9.77, 1.144, 8.63], [4.413, 2.364, 6.674], [9.206, 0.82, 15.01], [8.202, 1.289, 9.034], [2.697, 4.7, 10.53], [1.189, 4.68, 8.024], [5.832, 3.13, 6.366], [2.371, 10.172, 12.777], [2.469, 7.542, 7.405], [9.342, 5.638, 5.477], [2.218, 6.377, 10.95], [2.883, 0.964, 11.931], [9.357, 4.074, 5.924], [6.7, 7.83, 8.39], [0.802, 9.751, 7.404], [1.285, 6.684, 9.636], [0.252, 5.694, 8.885], [4.373, 0.968, 5.826], [9.897, 6.681, 7.885], [2.63, 5.498, 5.942], [8.795, 7.933, 9.917], [3.447, 0.871, 8.827], [0.917, 8.312, 13.981], [0.227, 9.818, 9.942], [5.401, 4.202, 10.083], [9.251, 6.193, 12.583], [7.42, 2.819, 6.646], [1.883, 1.278, 8.644], [1.242, 5.779, 12.173], [0.444, 3.66, 5.836], [4.423, 2.023, 8.262], [1.805, 4.212, 6.568], [0.62, 0.262, 8.643], [9.273, 9.326, 12.09], [3.784, 10.035, 7.966], [9.432, 7.019, 6.345], [6.34, 7.835, 6.812], [4.01, 1.645, 12.889], [10.025, 4.965, 10.198], [7.348, 7.2, 9.739], [6.357, 9.059, 13.362], [8.34, 2.939, 5.238], [7.462, 1.465, 7.579], [7.633, 1.306, 15.286], [3.552, 0.674, 10.459], [0.694, 2.431, 13.144], [10.342, 5.126, 11.802], [7.409, 6.91, 16.338], [3.541, 6.37, 6.99], [8.438, 3.956, 7.322], [8.06, 10.49, 10.005], [2.795, 9.296, 5.668], [7.038, 4.141, 10.273], [5.598, 9.187, 6.248], [8.079, 3.807, 14.435], [0.24, 7.899, 5.801], [2.204, 8.574, 12.973], [7.763, 3.084, 21.744], [1.123, 4.754, 19.905], [2.147, 6.504, 19.644], [5.121, 3.261, 15.281], [7.762, 10.085, 21.745], [3.924, 1.33, 22.241], [5.036, 0.528, 15.74], [1.258, 6.579, 23.336], [7.806, 1.332, 23.701], [10.29, 6.581, 21.942], [10.29, 3.081, 21.944], [7.373, 3.054, 19.584], [2.553, 4.83, 23.712], [1.259, 3.079, 23.337], [0.764, 9.907, 18.003], [5.847, 10.186, 18.181], [8.871, 1.483, 19.94], [7.806, 4.831, 23.7], [6.513, 3.078, 23.331], [3.661, 8.331, 20.104], [9.176, 4.83, 22.229], [2.16, 2.966, 19.635], [4.748, 4.858, 18.514], [7.297, 10.25, 19.651], [0.112, 1.33, 23.757], [1.074, 1.183, 19.79], [9.895, 1.47, 13.659], [5.366, 1.329, 23.762], [6.362, 8.401, 19.906], [3.501, 3.257, 18.201], [1.259, 10.078, 23.337], [0.112, 4.831, 23.758], [2.512, 6.583, 21.755], [6.312, 1.442, 19.96], [10.019, 8.321, 18.48], [8.828, 4.959, 20.002], [4.464, 1.258, 17.886], [10.289, 10.079, 21.946], [3.387, 9.776, 17.97], [3.581, 1.215, 19.849], [5.037, 10.079, 21.949], [6.513, 6.578, 23.33], [2.553, 1.333, 23.714], [5.366, 8.328, 23.762], [4.877, 8.357, 18.453], [9.176, 1.33, 22.229], [8.916, 8.118, 20.1], [2.511, 3.084, 21.754], [7.764, 6.583, 21.744], [7.388, 6.612, 19.661], [3.454, 6.528, 18.127], [2.554, 8.332, 23.711], [3.925, 8.329, 22.24], [0.439, 6.457, 18.116], [10.133, 1.151, 18.283], [5.366, 4.829, 23.762], [7.805, 8.331, 23.699], [0.637, 2.995, 18.156], [2.224, 9.98, 19.622], [6.922, 3.361, 16.021], [0.112, 8.328, 23.759], [5.037, 3.079, 21.949], [5.753, 6.034, 13.476], [6.513, 10.078, 23.331], [9.177, 8.329, 22.229], [1.748, 2.72, 14.313], [8.735, 10.015, 18.236], [6.297, 4.777, 19.868], [5.037, 6.578, 21.948], [3.924, 4.829, 22.241], [2.511, 10.086, 21.755], [3.631, 4.899, 20.161], [6.834, 5.395, 16.223], [5.19, 7.63, 12.494], [8.398, 7.028, 17.688], [10.116, 1.128, 16.263], [3.64, 2.028, 14.801], [2.919, 1.415, 16.545], [6.428, 8.236, 16.299], [8.798, 9.698, 14.835], [5.965, 2.979, 17.898], [9.485, 8.156, 13.62], [10.104, 4.656, 18.476], [7.553, 5.39, 13.436], [2.064, 10.263, 16.595], [10.254, 3.669, 12.548], [8.464, 2.777, 12.83], [1.078, 8.252, 19.853], [6.522, 9.912, 15.1], [8.513, 3.435, 17.8], [3.599, 8.015, 13.619], [5.908, 6.592, 18.255], [4.024, 6.583, 10.785]]}, "structure_after_r2SCAN": {"cell_angstrom": [10.5, 10.5, 29.0], "elements": "O O O O O O Si O Si Si Si O O O O O Si Si Si O O O O O O Si Si Si O O O Si O O O O Si O O O O Si O O O O Si Si O O Si Si O O Si O O O O O Si Si Si Si O O O Si O O O Si O O Hf O O Hf O Hf O O O Hf O Hf O O O O Hf O Hf Hf Hf Hf O O O O O O Hf O O O Hf O Hf O O O O Hf O O Hf Hf O O O Hf O O Hf O Hf O O O Hf Hf O O O Hf Hf O O O O Hf O O O Sn O O Sn O O O O Sn Sn Sn Li O Li O Sn O O O O", "tags": "101110011011010001010010011000100001011110010000100011110011111001010101211122122221221112212111211211222111121122221212211221122111221221112221111111111111111111111", "positions_angstrom": [[7.687, 2.683, 9.768], [5.072, 6.774, 6.535], [7.514, 5.54, 9.458], [7.465, 4.167, 11.742], [8.316, 6.913, 14.723], [7.881, 7.636, 6.198], [1.552, 8.604, 6.541], [6.608, 7.413, 11.064], [4.09, 5.135, 9.844], [4.148, 9.952, 6.373], [9.24, 9.369, 10.431], [2.122, 7.986, 11.485], [2.979, 3.093, 6.442], [1.498, 1.736, 11.712], [3.766, 5.393, 8.265], [9.77, 1.144, 8.63], [4.413, 2.364, 6.674], [9.206, 0.718, 14.737], [8.202, 1.289, 9.034], [2.713, 4.72, 10.54], [1.189, 4.68, 8.024], [5.832, 3.13, 6.366], [2.457, 10.16, 12.816], [2.469, 7.542, 7.405], [9.342, 5.638, 5.477], [2.224, 6.4, 10.932], [2.908, 0.911, 11.867], [9.357, 4.074, 5.924], [6.7, 7.83, 8.39], [0.802, 9.751, 7.404], [1.283, 6.689, 9.63], [0.252, 5.694, 8.885], [4.373, 0.968, 5.826], [9.897, 6.681, 7.885], [2.63, 5.498, 5.942], [8.815, 7.919, 9.858], [3.447, 0.871, 8.827], [0.941, 8.303, 13.958], [0.233, 9.813, 9.93], [5.408, 4.222, 10.034], [9.27, 6.153, 12.501], [7.42, 2.819, 6.646], [1.883, 1.278, 8.644], [1.249, 5.802, 12.158], [0.444, 3.66, 5.836], [4.423, 2.023, 8.262], [1.805, 4.212, 6.568], [0.62, 0.262, 8.643], [9.279, 9.266, 12.033], [3.784, 10.035, 7.966], [9.432, 7.019, 6.345], [6.34, 7.835, 6.812], [4.024, 1.68, 12.746], [10.03, 4.952, 10.163], [7.386, 7.156, 9.692], [6.214, 9.164, 13.134], [8.34, 2.939, 5.238], [7.462, 1.465, 7.579], [7.648, 1.23, 15.016], [3.582, 0.57, 10.424], [0.693, 2.372, 12.975], [10.373, 5.111, 11.75], [7.307, 6.785, 16.107], [3.541, 6.37, 6.99], [8.438, 3.956, 7.322], [8.061, 10.478, 9.989], [2.795, 9.296, 5.668], [7.042, 4.151, 10.191], [5.598, 9.187, 6.248], [8.145, 3.724, 14.232], [0.24, 7.899, 5.801], [2.244, 8.555, 12.963], [7.65, 2.891, 21.378], [1.044, 4.57, 19.556], [2.074, 6.317, 19.277], [5.071, 3.295, 15.033], [7.649, 9.892, 21.379], [3.811, 1.137, 21.875], [5.103, 0.552, 15.544], [1.146, 6.386, 22.97], [7.693, 1.139, 23.336], [10.178, 6.388, 21.577], [10.177, 2.888, 21.579], [7.291, 2.867, 19.231], [2.44, 4.637, 23.347], [1.146, 2.886, 22.971], [0.71, 9.718, 17.658], [5.814, 9.977, 17.828], [8.776, 1.292, 19.592], [7.693, 4.638, 23.334], [6.4, 2.886, 22.965], [3.569, 8.13, 19.735], [9.063, 4.637, 21.863], [2.095, 2.774, 19.278], [4.675, 4.679, 18.144], [7.236, 10.046, 19.29], [-0.0, 1.137, 23.391], [1.004, 0.992, 19.45], [9.891, 1.388, 13.406], [5.253, 1.136, 23.396], [6.267, 8.198, 19.544], [3.466, 3.066, 17.876], [1.146, 9.886, 22.971], [-0.001, 4.638, 23.393], [2.399, 6.39, 21.389], [6.217, 1.243, 19.562], [9.961, 8.141, 18.145], [8.75, 4.764, 19.646], [4.46, 1.069, 17.589], [10.176, 9.886, 21.58], [3.345, 9.59, 17.612], [3.499, 1.018, 19.536], [4.924, 9.886, 21.584], [6.4, 6.385, 22.964], [2.44, 1.14, 23.348], [5.253, 8.135, 23.396], [4.812, 8.162, 18.077], [9.063, 1.137, 21.863], [8.821, 7.972, 19.752], [2.398, 2.891, 21.388], [7.65, 6.39, 21.378], [7.304, 6.431, 19.311], [3.396, 6.339, 17.768], [2.441, 8.139, 23.345], [3.812, 8.136, 21.874], [0.365, 6.269, 17.759], [10.083, 0.963, 17.964], [5.253, 4.636, 23.396], [7.692, 8.138, 23.333], [0.578, 2.816, 17.824], [2.163, 9.785, 19.254], [6.908, 3.21, 15.731], [-0.001, 8.135, 23.393], [4.924, 2.886, 21.584], [5.759, 6.052, 13.436], [6.4, 9.885, 22.965], [9.064, 8.136, 21.863], [1.718, 2.713, 14.151], [8.678, 9.839, 17.872], [6.212, 4.601, 19.501], [4.924, 6.386, 21.582], [3.811, 4.636, 21.875], [2.398, 9.893, 21.389], [3.548, 4.724, 19.791], [6.839, 5.251, 15.909], [5.177, 7.597, 12.401], [8.323, 6.892, 17.419], [10.153, 1.0, 15.962], [3.602, 2.05, 14.627], [2.879, 1.237, 16.269], [6.324, 8.108, 16.016], [8.77, 9.602, 14.644], [5.928, 2.808, 17.566], [9.54, 8.047, 13.499], [10.038, 4.47, 18.128], [7.538, 5.355, 13.355], [2.005, 10.096, 16.239], [10.286, 3.627, 12.408], [8.488, 2.755, 12.602], [0.999, 8.06, 19.506], [6.518, 9.85, 14.916], [8.464, 3.248, 17.461], [3.606, 7.926, 13.587], [5.868, 6.406, 17.848], [4.025, 6.612, 10.75]]}, "run_times": ["melt and quench of 2 cells with the learned potential PET-MAD, 64 runs (165 atoms): 2,043 to 7,352 s each on 4 vCPUs (AMD EPYC, Intel Xeon).", "r²SCAN relaxation, 126 runs (165 atoms): 115 to 735 s each on 16 vCPUs (AMD EPYC, Intel Xeon).", "HSE06 single point, 3 runs (165 atoms): 440 to 572 s each on 16 vCPUs (AMD EPYC)."]}